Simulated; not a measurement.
{"material": "Cu₂WS₄ on WTe₂", "family": "stacked monolayers of unlike semiconductors", "design": {"first": "WTe2", "second": "Cu2WS4"}, "what": "The band offsets of one monolayer on another. The barrier for an electron is the second sheet's conduction edge less the first's, and for a hole the first's valence edge less the second's. Where a sheet's two faces are of different elements, the one named last faces the other sheet. A polar sheet's free structure may be given either way up. No sheet's stability was tested. Structures are Cartesian, in Å.", "method": "Each free sheet is relaxed in r²SCAN+rVV10 within its structure type, after a rough relaxation in PBEsol. Its band edges against the vacuum are HSE06's, with r²SCAN's shift by spin–orbit coupling. A slightly strained common cell, relaxed in r²SCAN+rVV10, adds the dipole that joining makes. It stands for a twisted or incommensurate stack, on which the spacing and binding depend. The sheets' mixing of states and screening of each other are left out, as are excitons, and an alloy is one ordered cell. All is in VASP, without spin polarisation.", "check_against_measurements": {"summary": "No barrier for electrons was scored against a measurement in this family. Five between dichalcogenides of Mo, W or Pt were missed by 0.07 eV on average (Baranowski 2017, Li 2021, Catanzaro 2023, Zhao 2024, Zhang 2025). The one that was found for another sheet, from MoS₂ into BN, is converted from two measurements for holes that disagree (Xing 2020, Huberich 2026), and the calculation is 1.3 eV under their mean. The barrier for holes failed its check, mostly through doubtful measurements that it missed by up to 2.8 eV, as from WSe₂ into SnS₂ (Zribi 2019). It was 0.4 to 0.5 eV too small into BN from three dichalcogenides (Ulstrup 2019, Sushko 2020, Magorrian 2022), and 0.4 too large from MoSe₂ into PbI₂ (Xiao 2020). From WS₂ into GaS it is 0.97 eV, against 0.58 for stoichiometric GaS and 0.92 for a sulphur-poor film (Lu 2021). The least change below is a guess from those misses. No binding energy was checked.", "properties": {"barrier for electrons": {"bar": "unchecked", "least_change_taken_as_resolved": "0.6 eV"}}, "failed": {"barrier for holes": "an error in a change of 1.12 eV, against a bar of 0.35 and 1.07 for predicting no change, mostly through three doubtful measurements among nine"}}, "warnings": ["This is the prismatic form of WTe₂. The monolayer that is grown has the distorted 1T′ structure instead, with a far smaller gap (Tang et al., arXiv:1703.03151)."], "caution": "Some of these results are doubtful; see the notes after them.", "first": {"name": "WTe2", "formula": "WTe2", "structure_type": "trigonal prisms, like MoS₂", "edges_against_the_facing_vacuum_eV": {"r2SCAN": {"valence": -4.834, "conduction": -3.668}, "HSE06": {"valence": -4.999, "conduction": -3.532}, "HSE06_with_spin_orbit_shift": {"valence": -4.718, "conduction": -3.578}}, "edges_in_this_cell's_zone": ["K", "K"], "gap_eV": 1.139, "least_direct_gap_eV": 1.139, "vacuum_rise_from_far_to_facing_side_eV": -0.0, "before_relaxing": {"symbols": ["Te", "W", "Te"], "cell": [[3.6025, 0.0, 0.0], [-1.80125, 3.119857, 0.0], [0.0, 0.0, 17.598054]], "positions": [[-0.0, 2.079904, 7.0], [0.0, 0.0, 8.799027], [-0.0, 2.079904, 10.598054]]}, "relaxed": {"symbols": ["Te", "W", "Te"], "cell": [[3.541878, 0.0, 0.0], [-1.770939, 3.067357, 0.0], [0.0, 0.0, 17.598324]], "positions": [[-0.0, 2.044904, 7.0], [-0.0, 0.0, 8.799162], [-0.0, 2.044904, 10.598324]]}}, "second": {"name": "Cu2WS4", "formula": "Cu2WS4", "structure_type": "tetrahedra that share edges", "edges_against_the_facing_vacuum_eV": {"r2SCAN": {"valence": -5.864, "conduction": -4.085}, "HSE06": {"valence": -6.38, "conduction": -3.859}, "HSE06_with_spin_orbit_shift": {"valence": -6.376, "conduction": -3.891}}, "edges_in_this_cell's_zone": ["0.82 Å⁻¹ from Γ", "0.06 Å⁻¹ from Γ"], "gap_eV": 2.485, "least_direct_gap_eV": 2.894, "vacuum_rise_from_far_to_facing_side_eV": 0.0, "before_relaxing": {"symbols": ["Cu", "S", "S", "W", "S", "S", "Cu"], "cell": [[5.444, 0.0, 0.0], [0.0, 5.444, 0.0], [0.0, 0.0, 16.394408]], "positions": [[2.722, 0.0, 8.197204], [1.296216, 1.296216, 7.0], [4.147784, 1.296216, 9.394408], [0.0, 0.0, 8.197204], [1.296216, 4.147784, 9.394408], [4.147784, 4.147784, 7.0], [0.0, 2.722, 8.197204]]}, "relaxed": {"symbols": ["Cu", "S", "S", "W", "S", "S", "Cu"], "cell": [[5.394878, 0.0, 0.0], [0.0, 5.394878, 0.0], [0.0, 0.0, 16.58232]], "positions": [[2.697439, 0.0, 8.29116], [1.288428, 1.288428, 7.0], [4.10645, 1.288428, 9.58232], [0.0, 0.0, 8.29116], [1.288428, 4.10645, 9.58232], [4.10645, 4.10645, 7.0], [0.0, 2.697439, 8.29116]]}}, "alignment": "type II, with electrons in Cu₂WS₄ and holes in WTe₂, 0.93 eV apart", "barriers_from_first_into_second_eV": {"electron": -0.206, "hole": 1.551}, "stack": {"principal_strains": [[0.0078, 0.0025], [-0.0025, -0.0076]], "spacing_A": 3.459, "rigid_binding_meV_per_A2": 14.74, "rise_of_second_sheet_by_the_dipole_eV": 0.107, "before_relaxing": {"symbols": ["Te", "W", "Te", "Te", "W", "Te", "Te", "W", "Te", "Te", "W", "Te", "Te", "W", "Te", "Te", "W", "Te", "Te", "W", "Te", "Te", "W", "Te", "Te", "W", "Te", "Te", "W", "Te", "Te", "W", "Te", "Te", "W", "Te", "Te", "W", "Te", "Te", "W", "Te", "Te", "W", "Te", "Te", "W", "Te", "Te", "W", "Te", "Te", "W", "Te", "Te", "W", "Te", "Te", "W", "Te", "Te", "W", "Te", "Cu", "S", "S", "W", "S", "S", "Cu", "Cu", "S", "S", "W", "S", "S", "Cu", "Cu", "S", "S", "W", "S", "S", "Cu", "Cu", "S", "S", "W", "S", "S", "Cu", "Cu", "S", "S", "W", "S", "S", "Cu", "Cu", "S", "S", "W", "S", "S", "Cu", "Cu", "S", "S", "W", "S", "S", "Cu", "Cu", "S", "S", "W", "S", "S", "Cu"], "cell": [[10.70801, 0.0, 0.0], [-5.354003, 21.525571, 0.0], [0.0, 0.0, 23.672644]], "positions": [[7.138674, 2.050055, 7.0], [8.923342, 3.075082, 8.799162], [7.138674, 2.050055, 10.598324], [3e-06, 20.500545, 7.0], [7.138674, 0.0, 8.799162], [3e-06, 20.500545, 10.598324], [5.354006, 5.125136, 7.0], [7.138674, 6.150163, 8.799162], [5.354006, 5.125136, 10.598324], [3.569338, 2.050055, 7.0], [5.354005, 3.075082, 8.799162], [3.569338, 2.050055, 10.598324], [-3.569334, 20.500545, 7.0], [3.569337, 0.0, 8.799162], [-3.569334, 20.500545, 10.598324], [5.354007, 11.2753, 7.0], [7.138675, 12.300327, 8.799162], [5.354007, 11.2753, 10.598324], [3.569338, 8.200218, 7.0], [5.354006, 9.225245, 8.799162], [3.569338, 8.200218, 10.598324], [1.784669, 5.125136, 7.0], [3.569337, 6.150163, 8.799162], [1.784669, 5.125136, 10.598324], [1e-06, 2.050055, 7.0], [1.784669, 3.075082, 8.799162], [1e-06, 2.050055, 10.598324], [3.569339, 20.500545, 7.0], [0.0, 0.0, 8.799162], [3.569339, 20.500545, 10.598324], [3.569339, 14.350381, 7.0], [5.354007, 15.375408, 8.799162], [3.569339, 14.350381, 10.598324], [1.78467, 11.2753, 7.0], [3.569338, 12.300327, 8.799162], [1.78467, 11.2753, 10.598324], [1e-06, 8.200218, 7.0], [1.784669, 9.225245, 8.799162], [1e-06, 8.200218, 10.598324], [8.923343, 5.125136, 7.0], [1e-06, 6.150163, 8.799162], [8.923343, 5.125136, 10.598324], [1.784671, 17.425463, 7.0], [3.569339, 18.45049, 8.799162], [1.784671, 17.425463, 10.598324], [2e-06, 14.350381, 7.0], [1.78467, 15.375408, 8.799162], [2e-06, 14.350381, 10.598324], [-1.784667, 11.2753, 7.0], [1e-06, 12.300327, 8.799162], [-1.784667, 11.2753, 10.598324], [7.138675, 8.200218, 7.0], [-1.784668, 9.225245, 8.799162], [7.138675, 8.200218, 10.598324], [-1.784666, 17.425463, 7.0], [2e-06, 18.45049, 8.799162], [-1.784666, 17.425463, 10.598324], [-3.569335, 14.350381, 7.0], [-1.784667, 15.375408, 8.799162], [-3.569335, 14.350381, 10.598324], [5.354007, 17.425463, 7.0], [-3.569335, 18.45049, 8.799162], [5.354007, 17.425463, 10.598324], [2.987004, 16.314179, 15.381484], [4.38534, 15.028971, 16.672644], [1.588668, 15.028971, 14.090324], [5.664007, 16.314179, 15.381484], [4.38534, 12.217993, 14.090324], [1.588668, 12.217993, 16.672644], [5.664006, 13.623482, 15.381484], [2.987004, 10.932786, 15.381484], [4.385339, 9.647578, 16.672644], [1.588667, 9.647578, 14.090324], [5.664006, 10.932786, 15.381484], [4.385339, 6.8366, 14.090324], [1.588667, 6.8366, 16.672644], [5.664006, 8.242089, 15.381484], [2.987003, 5.551393, 15.381484], [4.385339, 4.266185, 16.672644], [1.588667, 4.266185, 14.090324], [5.664006, 5.551393, 15.381484], [4.385339, 1.455207, 14.090324], [1.588667, 1.455207, 16.672644], [5.664005, 2.860696, 15.381484], [2.987003, 0.17, 15.381484], [-0.968665, 20.410364, 16.672644], [-3.765337, 20.410364, 14.090324], [5.664005, 0.17, 15.381484], [-0.968665, 17.599386, 14.090324], [-3.765337, 17.599386, 16.672644], [0.310002, 19.004875, 15.381484], [-2.367001, 16.314179, 15.381484], [-0.968665, 15.028971, 16.672644], [6.942673, 15.028971, 14.090324], [0.310002, 16.314179, 15.381484], [-0.968665, 12.217993, 14.090324], [6.942673, 12.217993, 16.672644], [0.310001, 13.623482, 15.381484], [-2.367002, 10.932786, 15.381484], [-0.968666, 9.647578, 16.672644], [6.942673, 9.647578, 14.090324], [0.310001, 10.932786, 15.381484], [-0.968666, 6.8366, 14.090324], [6.942672, 6.8366, 16.672644], [0.310001, 8.242089, 15.381484], [8.341008, 5.551393, 15.381484], [9.739344, 4.266185, 16.672644], [6.942672, 4.266185, 14.090324], [0.310001, 5.551393, 15.381484], [9.739344, 1.455207, 14.090324], [6.942672, 1.455207, 16.672644], [0.31, 2.860696, 15.381484], [8.341008, 0.17, 15.381484], [4.38534, 20.410364, 16.672644], [1.588668, 20.410364, 14.090324], [0.31, 0.17, 15.381484], [4.38534, 17.599386, 14.090324], [1.588668, 17.599386, 16.672644], [5.664007, 19.004875, 15.381484]]}, "relaxed": {"symbols": ["Te", "W", "Te", "Te", "W", "Te", "Te", "W", "Te", "Te", "W", "Te", "Te", "W", "Te", "Te", "W", "Te", "Te", "W", "Te", "Te", "W", "Te", "Te", "W", "Te", "Te", "W", "Te", "Te", "W", "Te", "Te", "W", "Te", "Te", "W", "Te", "Te", "W", "Te", "Te", "W", "Te", "Te", "W", "Te", "Te", "W", "Te", "Te", "W", "Te", "Te", "W", "Te", "Te", "W", "Te", "Te", "W", "Te", "Cu", "S", "S", "W", "S", "S", "Cu", "Cu", "S", "S", "W", "S", "S", "Cu", "Cu", "S", "S", "W", "S", "S", "Cu", "Cu", "S", "S", "W", "S", "S", "Cu", "Cu", "S", "S", "W", "S", "S", "Cu", "Cu", "S", "S", "W", "S", "S", "Cu", "Cu", "S", "S", "W", "S", "S", "Cu", "Cu", "S", "S", "W", "S", "S", "Cu"], "cell": [[10.70801, 0.0, 0.0], [-5.354003, 21.525571, 0.0], [0.0, 0.0, 23.650018]], "positions": [[7.139578, 2.04907, 7.01055], [8.923269, 3.071863, 8.802828], [7.138443, 2.048257, 10.602909], [0.003852, 20.499954, 7.008364], [7.138645, -0.002629, 8.80725], [-0.006185, 20.50078, 10.598275], [5.355759, 5.125426, 7.007093], [7.139385, 6.143813, 8.801083], [5.351214, 5.126323, 10.596883], [3.572246, 2.053267, 7.005186], [5.356691, 3.074917, 8.802244], [3.562274, 2.055066, 10.582299], [-3.568196, 20.50398, 7.0], [3.573211, -0.000491, 8.793703], [-3.566904, 20.502437, 10.568995], [5.352685, 11.273987, 7.005191], [7.138809, 12.29273, 8.790918], [5.358683, 11.272096, 10.590614], [3.570077, 8.203514, 7.006351], [5.35605, 9.222426, 8.799208], [3.567904, 8.205817, 10.591993], [1.785144, 5.129422, 7.004244], [3.572981, 6.152143, 8.79682], [1.787224, 5.135813, 10.582107], [-0.001675, 2.052548, 7.004611], [1.78377, 3.078655, 8.792451], [0.007675, 2.054767, 10.586372], [3.567755, 20.500731, 7.00994], [-0.000958, 0.000925, 8.794717], [3.575612, 20.502129, 10.599723], [3.568808, 14.351327, 7.009054], [5.354784, 15.372446, 8.795989], [3.573958, 14.352283, 10.598559], [1.785792, 11.277858, 7.008662], [3.5725, 12.299586, 8.802396], [1.786468, 11.281643, 10.597783], [0.001393, 8.201649, 7.005997], [1.784138, 9.227298, 8.799906], [0.002037, 8.204414, 10.593256], [8.924372, 5.124222, 7.008242], [-0.001281, 6.152045, 8.798907], [8.926394, 5.124746, 10.596744], [1.786706, 17.425568, 7.011406], [3.570305, 18.44902, 8.804971], [1.785534, 17.426303, 10.605801], [0.003501, 14.350716, 7.007766], [1.784926, 15.373971, 8.806411], [-0.003589, 14.350199, 10.597545], [-1.781349, 11.274365, 7.005066], [0.00041, 12.299739, 8.80176], [-1.788309, 11.272304, 10.587182], [7.139626, 8.198827, 7.007063], [-1.782743, 9.22096, 8.79791], [7.138901, 8.193265, 10.59113], [-1.780138, 17.426797, 7.00372], [0.002536, 18.448259, 8.803154], [-1.793503, 17.424545, 10.579199], [-3.568137, 14.3505, 7.002093], [-1.781255, 15.371553, 8.793343], [-3.567804, 14.341589, 10.574092], [5.351214, 17.425799, 7.004021], [-3.568832, 18.44896, 8.786354], [5.363587, 17.424379, 10.584327], [2.98311, 16.31721, 15.342633], [4.376591, 15.022973, 16.647568], [1.59282, 15.029751, 14.043073], [5.659365, 16.31713, 15.36332], [4.381918, 12.217613, 14.045135], [1.595866, 12.22152, 16.6457], [5.657039, 13.62106, 15.341156], [2.98363, 10.93568, 15.34012], [4.378161, 9.642806, 16.64377], [1.589748, 9.642262, 14.044613], [5.662044, 10.935072, 15.356209], [4.387556, 6.829182, 14.040112], [1.594326, 6.840828, 16.644622], [5.658099, 8.239384, 15.338085], [2.985328, 5.55474, 15.340816], [4.379096, 4.262432, 16.643879], [1.58981, 4.253029, 14.060174], [5.66621, 5.549701, 15.354835], [4.388767, 1.449039, 14.049611], [1.593598, 1.461599, 16.647831], [5.659611, 2.857921, 15.340711], [2.98638, 0.174972, 15.344214], [-0.9743, 20.406437, 16.645511], [-3.761978, 20.403911, 14.070236], [5.66902, 0.167176, 15.357943], [-0.964028, 17.603178, 14.055464], [-3.759277, 17.606654, 16.649171], [0.307104, 19.00344, 15.34302], [-2.367813, 16.320473, 15.343507], [-0.974401, 15.025699, 16.643963], [6.944063, 15.036924, 14.058428], [0.314076, 16.313536, 15.356812], [-0.963699, 12.221395, 14.04614], [6.949005, 12.224487, 16.645789], [0.306174, 13.621864, 15.34024], [-2.368534, 10.938337, 15.339598], [-0.975743, 9.645648, 16.642751], [6.939789, 9.65667, 14.041364], [0.312063, 10.931655, 15.352506], [-0.968611, 6.832071, 14.041207], [6.94926, 6.843256, 16.644317], [0.303767, 8.238304, 15.338978], [8.339287, 5.555543, 15.339658], [-0.978117, 4.263371, 16.646422], [6.943084, 4.266657, 14.042609], [0.309409, 5.54796, 15.355896], [9.731217, 1.450628, 14.050733], [6.950258, 1.462006, 16.647205], [0.301829, 2.855356, 15.342939], [8.33826, 0.173332, 15.34256], [4.375109, 20.405249, 16.650018], [1.594302, 20.408462, 14.047277], [0.306475, 0.168171, 15.363067], [4.37557, 17.601652, 14.055595], [1.596748, 17.604511, 16.648282], [5.65601, 19.000797, 15.345392]]}}, "notes_on_the_results": {"warnings": ["One barrier is too near zero for this method to settle the type of alignment."]}, "run_times": ["r²SCAN+rVV10 relaxation of a free sheet in VASP, on 9×9 k-points (3 atoms): 290 s on 16 vCPUs (Intel Xeon).", "r²SCAN and HSE06 bands of a free sheet in VASP, on 18×18 k-points (3 atoms): 364 s on 16 vCPUs (AMD EPYC).", "r²SCAN bands of a free sheet with spin–orbit coupling in VASP, on 36×36 k-points (3 atoms): 452 s on 16 vCPUs (AMD EPYC).", "r²SCAN+rVV10 relaxation of a free sheet in VASP, on 6×6 k-points (7 atoms): 570 s on 16 vCPUs (AMD EPYC).", "r²SCAN and HSE06 bands of a free sheet in VASP, on 10×10 k-points (7 atoms): 1,432 s on 16 vCPUs (AMD EPYC).", "r²SCAN bands of a free sheet with spin–orbit coupling in VASP, on 20×20 k-points (7 atoms): 1,313 s on 16 vCPUs (Intel Xeon).", "r²SCAN+rVV10 search for the stack's spacing in VASP, on 2×1 k-points (119 atoms): 4,717 s on 60 vCPUs (AMD EPYC).", "r²SCAN+rVV10 relaxation of the stack in VASP, on 2×1 k-points (119 atoms): 2,869 s on 60 vCPUs (AMD EPYC).", "r²SCAN+rVV10 energy and dipole of the stack in VASP, on 2×1 k-points (119 atoms): 2,023 s on 60 vCPUs (AMD EPYC).", "r²SCAN+rVV10 energy and dipole of the stack's lower sheet in VASP, on 2×1 k-points (63 atoms): 918 s on 60 vCPUs (Intel Xeon).", "r²SCAN+rVV10 energy and dipole of the stack's upper sheet in VASP, on 2×1 k-points (56 atoms): 1,332 s on 60 vCPUs (Intel Xeon)."]}